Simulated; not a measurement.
{"formula": "PbTi4(PO4)6", "space_group": "R-3", "property": "electric field gradients and quadrupole couplings", "method": {"name": "r²SCAN", "program": "dft", "known_error": "In our tests on 74 crystals, 83 quadrupole couplings of various elements lay typically 10% from the measured ones, and within 25% four times in five, though small ones can be far off."}, "notes": ["The gradients are for atoms at rest. Vzz is the tensor's principal value of largest size. A coupling is the size of eQVzz/h, for the isotope's tabulated quadrupole moment Q (Stone, IAEA, INDC(NDS)-0833, 2021). A site's number counts its element's sites in the structure's order.", "Spin–orbit coupling is left out, which can move the gradients at and beside Pb. In our tests it moved some heavy elements' by next to nothing, and Bi's in Bi₂Se₃ by over half.", "We haven't compared a gradient at Pb with measurement, so the known error doesn't cover it.", "The remaining notes are on the crystal's structure and ground state.", "In a wide-gap oxide of Ti, V, Nb, Ta, Mo or W, the gap in r²SCAN is typically 0 to 15% below the measured edge of absorption, by our tests."], "structure": {"cell": {"a": 8.339, "c": 22.755}, "sites": [["Pb", "3a", 0, 0, 0], ["Ti", "6c", 0, 0, 0.1497], ["Ti", "6c", 0, 0, 0.3544], ["P", "18f", 0.0025, 0.2848, 0.7482], ["O", "18f", 0.0114, 0.1878, 0.0916], ["O", "18f", 0.0171, 0.8205, 0.1945], ["O", "18f", 0.0693, 0.217, 0.3999], ["O", "18f", 0.0755, 0.2174, 0.6979]], "relaxed_in": "r²SCAN", "starting_structure": "a calculated one from the Materials Project"}, "values": {"sites": {"Pb": {"Vzz_1e21_V_per_m2": -25.1, "asymmetry": 0.0}, "Ti1": {"Vzz_1e21_V_per_m2": -0.88, "asymmetry": 0.0, "Vzz_axis": "along c", "isotope": "49Ti", "quadrupole_coupling_size_MHz": 5.26, "highest_NQR_line_MHz": 1.13}, "Ti2": {"Vzz_1e21_V_per_m2": 0.64, "asymmetry": 0.0, "Vzz_axis": "along c", "isotope": "49Ti", "quadrupole_coupling_size_MHz": 3.83, "highest_NQR_line_MHz": 0.821}, "P": {"Vzz_1e21_V_per_m2": 0.96, "asymmetry": 0.33}, "O1": {"Vzz_1e21_V_per_m2": 9.13, "asymmetry": 0.44, "isotope": "17O", "quadrupole_coupling_size_MHz": 5.65, "highest_NQR_line_MHz": 1.64}, "O2": {"Vzz_1e21_V_per_m2": 9.44, "asymmetry": 0.11, "isotope": "17O", "quadrupole_coupling_size_MHz": 5.84, "highest_NQR_line_MHz": 1.75}, "O3": {"Vzz_1e21_V_per_m2": 9.47, "asymmetry": 0.09, "isotope": "17O", "quadrupole_coupling_size_MHz": 5.86, "highest_NQR_line_MHz": 1.75}, "O4": {"Vzz_1e21_V_per_m2": 9.22, "asymmetry": 0.22, "isotope": "17O", "quadrupole_coupling_size_MHz": 5.7, "highest_NQR_line_MHz": 1.7}}}, "ground_state": {"method": "r²SCAN", "program": "dft", "energy_above_hull_meV_per_atom": 0, "magnetic_order": "none"}, "run_times": {"this_property": ["r²SCAN single point with electric field gradients (35 atoms, 98 k-points): 11 s on 16 vCPUs (AMD EPYC)."]}}